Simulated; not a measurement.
{"formula": "SbAsO3", "space_group": "P2_1/c", "property": "band gap", "method": {"name": "HSE06, without phonons or spin–orbit coupling, but for the values that name the coupling", "program": "dft"}, "notes": ["HSE06's band edges were sought on its k-mesh, at points where the ground state's bands lie at or near their edges, and where its own levels pointed to a narrower gap. So a place that symmetry doesn't fix is usually taken from those bands, and is only rough.", "The change that spin–orbit coupling makes to the gap is from HSE06 made self-consistent with it.", "Coordinates of k are in the reciprocal axes of the conventional cell."], "structure": {"cell": {"a": 4.553, "b": 13, "c": 6.735, "beta": 127.26}, "sites": [["Sb", "4e", 0.1846, 0.1444, 0.1772], ["As", "4e", 0.2801, 0.094, 0.7442], ["O", "4e", 0.0162, 0.5935, 0.6658], ["O", "4e", 0.1369, 0.2102, 0.5687], ["O", "4e", 0.3452, 0.6396, 0.4526]], "relaxed_in": "r²SCAN+rVV10", "starting_structure": "a measured one from the Crystallography Open Database"}, "values": {"band_gap_eV": 4.5, "gap_type": "indirect", "valence_top_at": "near k = (0.34, 0, 0.19)", "conduction_bottom_at": "near k = (0.47, 0, −0.67)", "least_direct_gap_eV": 4.59, "least_direct_gap_at": "near k = (0.46, 0, −0.69)", "band_gap_with_spin_orbit_eV": 4.47, "least_direct_gap_with_spin_orbit_eV": 4.56}, "ground_state": {"method": "r²SCAN+rVV10", "program": "dft", "energy_above_hull_meV_per_atom": 0, "band_gap_eV": 3.78, "band_gap_with_spin_orbit_eV": 3.75, "magnetic_order": "none"}, "notes_on_the_results": {"on_the_method": {"known_error": "In our tests on crystals other than halides to which it gave 4 to 6 eV, HSE06 missed 14 measured band gaps by 0.4 eV on average, nearly always too narrow, and 28 edges of absorption by as much, either way."}}, "run_times": {"this_property": ["HSE06 single point with band energies, 2 runs (20 atoms, bands at 3 k-points): 19 s (12 k-points) and 22 s (16 k-points) on 16 vCPUs (AMD EPYC).", "HSE06+SOC single point with band energies (20 atoms, 12 k-points, bands at 3 k-points): 97 s on 32 vCPUs (AMD EPYC).", "Together these used 63 vCPU-minutes."]}}